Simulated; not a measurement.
{"formula": "BaFe2OS2", "space_group": "Pmmn", "property": "dielectric response", "method": {"name": "r²SCAN finite displacements for the vibrations and the Born charges, by forces and Berry phases, and HSE06 perturbation theory for the electronic permittivity, at 0 K, in its magnetic order and averaged over that order's domains", "program": "dft", "known_error": "In our tests of this method on magnetic insulators in which HSE06 gave a value, most of them with a U, the electronic permittivity was typically 5% from the measured one (12 crystals, whose mean errors reached 10%), and the static one typically 7% (15, many measured at room temperature, whose mean errors reached 21%)."}, "notes": ["Perturbation theory here doesn't take r²SCAN with spin, so the electronic permittivity is HSE06's, on the same structure.", "The indices and the reflectance, at normal incidence, hold well below the gap and above the vibrations, and the polarisability is by Clausius and Mossotti's relation. A single permittivity is a mean over directions, and the single index and the reflectance follow from the mean electronic permittivity. The principal indices are listed lowest first, and the birefringence is their spread.", "Tensors have x along a and y in the plane of a and b, and a Born tensor is that of the atom at its site's listed position, with a row for each direction of the field.", "The listed frequencies are harmonic, at Γ and transverse, with each degenerate set given once. Stability away from Γ wasn't calculated.", "The remaining notes are on the crystal's structure and ground state.", "r²SCAN can choose the wrong magnetic order, or give one to a crystal that really has none.", "r²SCAN puts the magnetic metals Cr, Fe and Co too low in energy beside many of their compounds, so this crystal's energy above the hull may be too high."], "caution": "Some of these results are doubtful; see the notes after them.", "values": {"static_permittivity": 13.2, "electronic_permittivity": 6.22, "ionic_permittivity": 6.95, "refractive_index": 2.49, "principal_refractive_indices": [2.165, 2.472, 2.804], "birefringence": 0.639, "reflectance_below_the_gap": 0.183, "electronic_polarisability_Å3_per_formula_unit": 18.5, "static_permittivity_tensor": [[12.2, 0, 0], [0, 8.49, 0], [0, 0, 18.8]], "electronic_permittivity_tensor": [[7.86, 0, 0], [0, 4.69, 0], [0, 0, 6.11]], "born_charges_e": [{"site": "Ba", "mean": 3.32, "tensor": [[2.69, 0, 0], [0, 2.42, 0], [0, 0, 4.84]]}, {"site": "Fe", "mean": 1.69, "tensor": [[1.53, 0, 0], [0, 2.27, -0.95], [0, -0.66, 1.26]]}, {"site": "O", "mean": -3.22, "tensor": [[-2.01, 0, 0], [0, -4.49, 0], [0, 0, -3.17]]}, {"site": "S", "mean": -1.73, "tensor": [[-1.87, 0, 0], [0, -1.23, -0.06], [0, -0.37, -2.1]]}], "infrared_active_frequencies_cm-1": [92, 108, 109, 110, 164, 237, 240, 255, 272, 305, 309, 397, 590], "permittivity_that_each_adds": [0.1, 0.26, 2.75, 0.26, 0.6, 0.35, 0.22, 1.02, 0.16, 0.0, 0.19, 0.48, 0.55], "other_optical_frequencies_cm-1": [69, 81, 85, 96, 109, 129, 140, 143, 168, 188, 213, 225, 266, 266, 276, 280, 315, 326, 407, 655], "highest_polar_longitudinal_frequency_cm-1": 690}, "structure": {"origin_choice": 2, "cell": {"a": 3.956, "b": 9.447, "c": 6.528}, "sites": [["Ba", "2a", 0.25, 0.25, 0.011], ["Fe", "4e", 0.25, 0.5729, 0.3872], ["O", "2b", 0.25, 0.75, 0.2607], ["S", "4e", 0.25, 0.5405, 0.7374]], "relaxed_in": "r²SCAN", "starting_structure": "a calculated one from the Materials Project"}, "ground_state": {"method": "r²SCAN", "program": "dft", "energy_above_hull_meV_per_atom": 16, "magnetic_order": "antiferromagnetic"}, "notes_on_the_results": {"notes": ["Of the 6.95 that the ions add to the mean permittivity, 2.75 comes from the vibration at 109 cm⁻¹ (kinetic energy 52% Ba, 29% Fe and 18% S), 1.02 from that at 255 cm⁻¹ (79% O and 12% Fe) and 0.60 from that at 164 cm⁻¹ (53% Fe, 25% S and 17% O). The lowest vibration that adds 0.1 or more is at 92 cm⁻¹ (56% Fe, 31% S and 12% Ba), and adds 0.10. The polar vibrations' mean frequency, weighted by what each adds and taken over inverse squares, is 142 cm⁻¹.", "The lowest optical vibration's kinetic energy is 85% Ba, and the highest one's 88% O and 11% Fe.", "Where the gap without exact exchange is narrow or closed, as it is here, HSE06's electronic permittivity can be far off.", "Whether it has a gap depends on its magnetic state, since it is a metal in at least one other that was tried.", "The structure's symmetry forbids piezoelectricity.", "For comparison, the crystal was relaxed again and calculated wholly in PBEsol, with a U of 3.5 eV on Fe. Its volume there is 1.2% larger. That gives a mean electronic permittivity of 6.19 and a static one of 12.3, with the lowest vibration at 66 cm⁻¹. That relaxation, and any run in PBEsol with phonons or Berry phases, count in this record's times, but not in its values.", "The remaining notes are on the crystal's structure and ground state.", "In its magnetic order, a distortion strains the crystal by up to 0.8% and shifts atoms by up to 0.04 Å, which is averaged out in the structure that is given.", "Without a U, the gap in r²SCAN of a compound with moments on an open d shell can be several times too narrow."]}, "run_times": {"this_property": ["r²SCAN finite-difference Γ-point phonons with their ground state (24 atoms, 80 k-points, spin-polarised): 97 min on 16 vCPUs (AMD EPYC).", "r²SCAN single point with Berry-phase polarisation, 21 runs (24 atoms, 120 k-points, spin-polarised): 3.4 to 14 min each on 16 vCPUs (AMD EPYC), summing to 3.4 h.", "HSE06 single point (24 atoms, 24 k-points, spin-polarised): 96 s on 16 vCPUs (AMD EPYC).", "HSE06 DFPT permittivity and Born charges with their ground state (24 atoms, 24 k-points, spin-polarised): 4.3 h on 32 vCPUs (AMD EPYC).", "PBEsol+U single point, 4 runs (24 atoms, spin-polarised): from 10 s (12 k-points, light settings) to 21 s (24 k-points) on 4 vCPUs (AMD EPYC), summing to 66 s.", "PBEsol+U single point (24 atoms, 72 k-points, spin-polarised): 25 s on 16 vCPUs (AMD EPYC).", "PBEsol+U search for the lowest filling of the orbitals, 2 runs (24 atoms, 6 k-points, spin-polarised, light settings): 15 to 60 s each on 4 vCPUs (AMD EPYC).", "PBEsol+U relaxation (24 atoms, 24 k-points, spin-polarised, 7 steps): 21 s on 16 vCPUs (AMD EPYC).", "PBEsol+U single point with band energies, 3 runs (24 atoms, 72 k-points, spin-polarised): from 33 s (bands at 34 k-points) to 52 s (bands at 71 k-points) on 16 vCPUs (AMD EPYC), summing to 2.0 min.", "PBEsol+U DFPT Γ-point phonons, permittivity and Born charges with their ground state (24 atoms, 36 k-points, 144-point k-mesh for the field's response in a reduced basis, spin-polarised): 96 min on 16 vCPUs (AMD EPYC).", "Together these used 244 vCPU-hours."]}}